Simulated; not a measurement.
{"formula": "Nb2CrB2", "space_group": "P4/mbm", "property": "surface energy and work function", "of": {"face": "(1 0 0)", "terminations": ["Cr, with B at 0.65 Å beneath it as cut", "B, with Nb at 0.42 Å beneath it as cut"]}, "method": {"name": "r²SCAN on a slab", "program": "dft", "known_error": "In our r²SCAN tests on four faces of Fe and Ni, work functions were 0.25 to 1.0 eV too low, and Fe's mean surface energy matched measurement; other magnets' are untested."}, "notes": ["The slab was started in the crystal's magnetic order, and no other was tried at the face.", "The surface stress is rough: in our test on one face of a metal, it went from 0.8 to 1.9 N/m with the mesh and the thickness.", "The moments are sizes, for each element's outermost atoms, however deep those lie. Each is within a sphere whose radius is about 0.4 of its atom's shortest bond, so a change in that bond at the face changes the value by that alone.", "The slab's two sides differ, so its energy and stress are their means, and any pair of numbers is in the order of the terminations.", "The slab is bare and stoichiometric. A learned potential (PET-OMat) chose its cut and starting positions, from which r²SCAN relaxed it, with its middle held. A reconstruction may have been missed, and no other thickness was tried.", "The remaining notes are on the crystal's structure and ground state.", "r²SCAN puts the magnetic metals Cr, Fe and Co too low in energy beside many of their compounds, so one that has been made can seem unstable, most of all where that element is among its competing phases."], "caution": "The crystal's structure or ground state is in some doubt; see the notes after the results.", "structure": {"cell": {"a": 5.936, "c": 3.24}, "sites": [["Nb", "4g", 0.181, 0.681, 0], ["Cr", "2b", 0, 0, 0.5], ["B", "4h", 0.39, 0.89, 0.5]], "relaxed_in": "r²SCAN", "starting_structure": "a calculated one from the Materials Project", "slab": {"atoms": 20, "thickness_A": 11.9, "surface_cell": {"a": 3.24, "b": 5.94, "gamma": 90.0}}}, "values": {"mean_surface_energy_J_per_m2": 3.3, "work_function_eV": [3.92, 4.05], "mean_tensile_surface_stress_averaged_over_directions_N_per_m": 2.8, "outer_atoms_move_out_from_slab_middle_A": [{"Cr": 0.19}, {"B": -0.26}], "moment_within_spheres_of_topmost_atoms_μB": [{"Cr": 3.45}, {"Cr": 0.16}], "their_moment_within_spheres_in_the_crystal_μB": [{"Cr": 0.34}, {"Cr": 0.34}]}, "ground_state": {"method": "r²SCAN", "program": "dft", "energy_above_hull_meV_per_atom": 23, "magnetic_order": "ferromagnetic", "kind_of_order_is_decided_in_this_method": false}, "notes_on_the_results": {"notes": ["The cut breaks 20.8 Nb–B (2.41 Å), 20.8 Nb–Cr (2.71 Å), 15.6 Nb–Nb (3.04 to 3.08 Å), 10.4 Cr–B (2.41 Å) and 5.2 B–B (1.85 Å) bonds per nm², for the two new faces together.", "Another cut of this face gives 3.29 J/m².", "The remaining notes are on the crystal's structure and ground state.", "The magnetic order is undecided, since the lowest states are too close to rank with confidence. DFT often gives a metal weak moments that the real one lacks, so this one's may not be real."]}, "run_times": {"this_property": ["The learned potential PET-OMat, first guess at the structure, which DFT may not use (10 atoms): 10 s on 4 vCPUs (AMD EPYC).", "The learned potential PET-OMat, screening and relaxations of candidate slabs, 3 runs (at most 96 atoms): from 37 s (1 face) to 2.0 min (11 faces) on 16 vCPUs (AMD EPYC), summing to 3.6 min.", "r²SCAN relaxation in a fixed cell, 5 runs (spin-polarised, cell with vacuum): from 79 s (20 atoms, 84 k-points, 6 steps) to 2.4 min (40 atoms, 48 k-points, 7 steps) on 16 vCPUs (AMD EPYC), summing to 9.2 min.", "r²SCAN single point, 10 runs (spin-polarised): from 29 s (10 atoms, 1,870 k-points) to 2.8 min (60 atoms, 63 k-points, cell with vacuum) on 16 vCPUs (AMD EPYC), summing to 14 min.", "Together these used 7.1 vCPU-hours.", "These runs were for 5 cuts of its faces together."]}}